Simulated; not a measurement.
{"formula": "Na3Tm2InSe6", "space_group": "C2/m", "property": "point defect", "of": {"defect": "Mn on In's site"}, "method": {"name": "DD-RSH-CAM supercell at one k-point, with the atoms held where r²SCAN+rVV10 left them after a search in PBEsol, and corrected for its size", "program": "VASP 6.6.1, with our DFT code for the band gap and the permittivities, and pydefect 0.10.1 for the correction", "known_error": "Only four levels of V to Ni in semiconductors were checked, which were 0.5 eV from measured ones on average and up to 1.2."}, "notes": ["Charges from +4 to −2 were calculated, in a supercell of 48 atoms whose images lie 10.8 Å apart. There, at one mean-value k-point, away from Γ, VASP relaxed 41 defect structures with PBEsol, and then, with r²SCAN+rVV10, the best at each charge that the defect held. A relaxation stops, often at its first step in the second functional, once it is predicted to gain under 4 meV more in the first or 8 meV in the second, and that gain is counted. One that runs out of steps may have up to 50 meV left. The size correction (after Kumagai and Oba) uses a static permittivity of 9.2 to 16.6 by axis.", "Where Mn has a partly filled d or f shell, its levels are less sure, since its structures and spins come from semilocal functionals, and a hybrid too can misplace such a shell.", "Only the nearest neighbours are listed, so longer bonds may be left out.", "The remaining notes are on the crystal's structure and ground state.", "Tm is calculated as trivalent, with its 4f electrons held in the core, so their moment and levels are left out. Its PAW file is pslibrary's, regenerated with an added f projector that was set by agreement with VASP.", "Tm's empty 4f level may really lie below the conduction band, and narrow the gap.", "The gap in r²SCAN+rVV10 is typically 20 to 30% too narrow, by our tests."], "structure": {"cell": {"a": 6.973, "b": 12.076, "c": 7.272, "beta": 108.61}, "sites": [["Na", "2a", 0, 0, 0], ["Na", "4g", 0, 0.3342, 0], ["Tm", "4h", 0, 0.1667, 0.5], ["In", "2d", 0, 0.5, 0.5], ["Se", "4i", 0.247, 0, 0.7281], ["Se", "8j", 0.2409, 0.3353, 0.7289]], "relaxed_in": "r²SCAN+rVV10", "starting_structure": "a calculated one from the Alexandria database"}, "values": {"host_band_gap_eV": 2.67, "stable_charges": [1, 0, -1], "transition_levels": [{"charges": "+1/0", "above_valence_band_eV": 0.23, "below_conduction_band_eV": 2.44}, {"charges": "0/-1", "above_valence_band_eV": 0.54, "below_conduction_band_eV": 2.14}]}, "ground_state": {"method": "r²SCAN+rVV10", "program": "our DFT code", "energy_above_hull_meV_per_atom": 19, "magnetic_order_without_4f_moments": "none"}, "notes_on_the_results": {"notes": ["VASP then ran DD-RSH-CAM on six of the defect's structures and on the perfect cell, with the atoms held. Those are the states that were stable in r²SCAN or might become so, with any other spin that lay lowest in PBEsol but that neither of the two could hold, and the hybrid hasn't tested any other charge. The valence-band top is the perfect cell's highest level, moved by r²SCAN's step from its k-point to the true top, and the gap of 2.7 eV is DD-RSH-CAM's by our DFT code. The 4f electrons of Tm are held in the core, so any band edge, level or trapping that they would bring is left out. DD-RSH-CAM's share of exact exchange falls from 100% at short range to 17% at long range, which is the inverse of the crystal's electronic permittivity, and is half way between at 0.4 Å.", "As the Fermi level rises through the gap, the defect's charge goes from +1 to 0, then −1. (+1/0) lies 0.23 eV above the valence-band top and 2.44 eV below the conduction-band bottom. (0/−1) lies 0.54 eV above the valence-band top and 2.14 eV below the conduction-band bottom.", "Counting from the valence-band top, the study from r²SCAN+rVV10's energies, in HSE06's gap of 2.2 eV, has (+1/0) at 0.56 eV; (0/−1) at 0.89 eV. That puts (+1/0) 1.64 eV and (0/−1) 1.31 eV below HSE06's conduction-band bottom.", "At a charge of +1, with three unpaired electrons and 79% of the atoms' spin on one Mn, it has 6 Se at 2.58 Å, where In had 6 Se at 2.78 Å. At a charge of 0, with four unpaired electrons and 88% of the atoms' spin on one Mn, it has 6 Se at 2.62 to 2.83 Å, where In had 6 Se at 2.78 Å. At a charge of −1, with five unpaired electrons and 98% of the atoms' spin on one Mn, it has 6 Se at 2.79 Å, where In had 6 Se at 2.78 Å.", "In DD-RSH-CAM some of the charge is in a band at a charge of +4 and −2, so those are left out.", "These further numbers aren't settled. A state at a charge of +2 isn't counted, since a carrier is held only weakly or loosely, and a distortion that wasn't calculated might trap it. If it is counted, then by DD-RSH-CAM's own states, at +4, +2, +1, 0, −1 and −2, the uncounted state at a charge of +2 misses being stable by 0.26 eV. The energy of so spread a hole depends on the cell. At its one k-point, the perfect crystal's highest filled level lies 0.19 eV below the valence-band top, and the hole gains up to 0.29 eV by exchange with itself."]}, "run_times": {"this_property": ["Our DFT code, r²SCAN DFPT permittivity and Born charges with their ground state (12 atoms, 60 k-points, 320-point k-mesh for the field's response in a reduced basis): 8.7 min on 16 vCPUs (Intel Xeon).", "Our DFT code, RPA@r²SCAN dielectric matrix at one q-point with its ground state (12 atoms, 3 k-points, 1,210 empty bands, 150 eV screening cutoff): 30 s on 16 vCPUs (Intel Xeon).", "Our DFT code, DD-RSH-CAM single point (12 atoms, 36 k-points): 1.8 min on 16 vCPUs (Intel Xeon).", "Our DFT code, DD-RSH-CAM's screened stand-in single point with band energies (12 atoms, 36 k-points, bands at 2 k-points): 5.4 min on 16 vCPUs (Intel Xeon).", "Our DFT code, r²SCAN single point, 2 runs (12 atoms): 21 s (32 k-points) and 47 s (135 k-points) on 4 vCPUs (Intel Xeon).", "Our DFT code, r²SCAN single point with band energies (12 atoms, 32 k-points, bands at 84 k-points): 12 s on 16 vCPUs (AMD EPYC).", "Our DFT code, r²SCAN single point with band energies, 3 runs (12 atoms): from 13 s (32 k-points, bands at 11 k-points) to 25 s (84 k-points, bands at 4 k-points) on 4 vCPUs (Intel Xeon), summing to 57 s.", "Our DFT code, HSE06 single point with band energies (12 atoms, 36 k-points, bands at 2 k-points): 97 s on 16 vCPUs (AMD EPYC).", "Our DFT code, r²SCAN DFPT Γ-point phonons, permittivity and Born charges with their ground state (12 atoms, 60 k-points, 320-point k-mesh for the field's response in a reduced basis): 15 min on 16 vCPUs (Intel Xeon).", "pydefect, finite-size charge corrections, 47 runs: 1 to 3 s each on 4 vCPUs (AMD EPYC), summing to 89 s.", "Its runs, timed or not, include those on the perfect crystal, and the semilocal search for the defect's structures."]}}